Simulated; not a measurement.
{"formula": "NaInSn2Br6", "space_group": "P1", "property": "Mössbauer parameters", "of": {"nucleus": "119Sn"}, "method": {"name": "r²SCAN+rVV10", "program": "dft", "known_error": "In our tests its isomer shifts missed 27 measured ones by 0.12 mm/s on average, and its splittings were typically a quarter off, and too large for tin(II)."}, "notes": ["The parameters are for atoms at rest. Velocities are for the γ ray of 23.87 keV. The splitting has the sign of eQVzz, for the excited level's tabulated quadrupole moment Q of −132 mb (Stone, IAEA, INDC(NDS)-0833, 2021). A site's number counts its element's sites in the structure's order.", "The isomer shift is against CaSnO₃ or SnO₂, from the density at the nucleus by a straight line that is fitted to the measured shifts of 27 sites. How well it ranks similar crystals hasn't been tested.", "Spin–orbit coupling is left out, which can move the gradients at and beside In and Sn. In our tests it moved some heavy elements' by next to nothing, and Bi's in Bi₂Se₃ by over half.", "The remaining notes are on the crystal's structure and ground state.", "The gap of a halide in r²SCAN+rVV10 is typically 25 to 35% too narrow, by our tests."], "caution": "The crystal's structure or ground state is in some doubt; see the notes after the results.", "values": {"sites": {"Sn1": {"isomer_shift_mm_per_s": 3.76, "quadrupole_splitting_mm_per_s": 0.77, "Vzz_1e21_V_per_m2": -9.29, "asymmetry": 0.04, "Vzz_axis": "at 50° to its shortest bond (to Br)"}, "Sn2": {"isomer_shift_mm_per_s": 3.66, "quadrupole_splitting_mm_per_s": 1.12, "Vzz_1e21_V_per_m2": -13.4, "asymmetry": 0.18, "Vzz_axis": "at 41° to its shortest bond (to Br)"}}, "mean_isomer_shift_mm_per_s": 3.71}, "structure": {"cell": {"a": 6.966, "b": 8.202, "c": 7.146, "alpha": 67.89, "beta": 66.8, "gamma": 68.21}, "sites": [["Na", "1a", 0, 0, 0], ["In", "1a", 0.5668, 0.509, 0.4239], ["Sn", "1a", 0.3346, 0.285, 0.0817], ["Sn", "1a", 0.816, 0.8052, 0.6329], ["Br", "1a", 0.1613, 0.7141, 0.778], ["Br", "1a", 0.0856, 0.6337, 0.3357], ["Br", "1a", 0.341, 0.1879, 0.754], ["Br", "1a", 0.5712, 0.9388, 0.2216], ["Br", "1a", 0.7209, 0.3819, 0.8468], ["Br", "1a", 0.9314, 0.1207, 0.3714]], "relaxed_in": "r²SCAN+rVV10", "starting_structure": "a calculated one from the Alexandria database"}, "ground_state": {"method": "r²SCAN+rVV10", "program": "dft", "energy_above_hull_meV_per_atom": 49, "magnetic_order": "none"}, "notes_on_the_results": {"notes": ["By Löwdin's projections, Sn1's valence shell holds 1.89 s and 1.53 p electrons, of which the p orbital along the axis of Vzz holds 0.59 electrons, and the two across it 0.47 each on average; Sn2's valence shell holds 1.88 s and 1.54 p electrons, of which the p orbital along the axis of Vzz holds 0.62 electrons, and the two across it 0.46 each on average. These counts move charge from anions to cations, so they compare only between sites with like neighbours, and to about 0.03 electron. In our tests an imbalance of under 0.2 electron followed the gradient poorly. In a few test crystals an s electron was worth about +3.6 mm/s of shift, and a p electron −0.4.", "The remaining notes are on the crystal's structure and ground state.", "The crystal's relaxation moved far from the starting structure."]}, "run_times": {"this_property": ["r²SCAN+rVV10 single point with electric field gradients (10 atoms, 144 k-points): 21 s on 16 vCPUs (Intel Xeon).", "r²SCAN+rVV10 single point (10 atoms, 144 k-points): 35 s on 16 vCPUs (Intel Xeon).", "Together these used 15 vCPU-minutes."]}}